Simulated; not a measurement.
{"film": "amorphous In–Ga–Zn oxide (In:Ga:Zn = 4:1:1)", "defect": "one F in place of an O", "series": "F atoms in place of O in amorphous In–Ga–Zn oxide (In:Ga:Zn = 4:1:1), from site to site", "method": "Plane-wave PAW DFT in our DFT code, at the one k-point (¼, ¼, ¼) and at the film's own fixed lattice. r²SCAN found the structures, with the middle of a smooth cutoff at 330 eV in the searches and then at 540 eV. HSE06, DD-PBE0 and HISS are single points at those structures, at 510 eV. DD-PBE0 has 1/ε∞ = 0.257 of exact exchange, by the film's calculated ε∞, and HISS is a double range-separated hybrid. An even number of electrons was relaxed without spin, and then tested for a lower magnetic state in r²SCAN, but not in the hybrids. \"HSE06, relaxed\" is no single point, but has each structure converged again in HSE06. At each charge DFT relaxed starting structures about the site. Where a first round of those gave a form of the wanted sort, with an even number of electrons, a learned potential proposed more. The lowest form of that sort was taken, which needn't be the lowest in the cell. Where hops were searched, it then settled, step by step, into any lower minimum that it reaches with its charge kept, either over less than 0.2 eV or, if that minimum is no hop away, by a way no higher than its lowest hop. The film wasn't annealed about it. At +1 it's the ion F⁻ at the chosen O's site, or within 2.5 Å of it. At −1, r²SCAN searched for a form that traps two further electrons on metals, of which one lies within 4.2 Å of that site or of the ion. Where there is none, or the level (+1/−1) lies over the conduction edge, it's a shallow donor as far as this search shows, and any such trap is at most metastable. Its starts had the ion at or beside its site, so that form and level are for an ion that has had no time to diffuse away. Parting into a neutral vacancy and a distant ion is often lower, and is estimated apart, where both were calculated. That adds the vacancy's formation energy to that of the added ion that is its cell's lowest in r²SCAN, with no interaction or barrier. Charge 0 wasn't searched, since all three traps of one electron that we tested gave it to the band in a larger cell. A formation energy has the Fermi level at the same method's conduction edge, counts F from ½F₂ and O from ½O₂ at rest, and has Kumagai and Oba's correction for a charge's images. A level (q/q′) is the Fermi level at which those charges' lowest forms tie. Unless they say otherwise, levels are counted from the same method's conduction edge in the perfect cell, with its atoms at rest, so a positive one is in the band. The valence edge is that cell's highest filled level, and a level under it means that the holes would rather be in the band. Two charges' forms may lie at different places, and what is calculated from both then includes the energy of that move. The edges are from a 2×2×2 mesh through Γ. Electrons that spread over more than a quarter of the atoms are the band's, and give no value. Atoms' charges and spins, lengths and harmonic wavenumbers are r²SCAN's, the last with all but the defect's own atoms held. A free energy adds the ideal gases, those atoms' modes and an O₂'s spin states, less the chosen O's three modes for each O of the film that those atoms include or replace, and no other change in the film's vibrations or edges. To see whether the glass itself had relaxed, each of r²SCAN's forms was undone and relaxed, which can miss a gain. A form one hop away wasn't, and may include one. It's the end of a hop that was recorded, and others may end lower. In, Ga and Zn count as bonded to O, F or N within 2.65, 2.35 and 2.5 Å, and to Cl within 0.35 more. Two anions are bonded within 2.1 Å, or 2.3 with Cl. A metal's count of O leaves out an added O₂. Its bond to O is broken or made if it passes that length by 0.15 Å on both sides. Coordinates are in Å from the middle of the defect's anions, or from the O that has most of a lone hole, as are a form's distances to the chosen site and to other forms. The film's change leaves out any atom that is added or taken out, with its bonds.", "film's_making": "The film is modelled by 7 cubic, periodic and stoichiometric cells of 174 atoms, with no surface and no hydrogen of their own. A learned potential cooled each from a melt, at 10 K/ps from 1,900 to 700 K, at no pressure. 1 more of this film's cells was dropped for beginning to crystallise. r²SCAN relaxed the cells to zero pressure, though a cube keeps a shear stress of about 1 GPa, and aged them: it put a vacancy (neutral, and +2) or a proton at each O, or a hydride beside each metal atom, relaxed, undid that and relaxed again, and kept any form that was over 0.04 eV lower with no O–O or metal–metal bond. A wider search can still find lower ones. A sputtered or ALD film isn't made so, and its structure may differ.", "known_errors": "At 30 sites of ten such defects in three compositions, r²SCAN's search was repeated with up to twice the starts and other random shakes. Of their 55 forms, 51 kept their energy within 0.05 eV. The other four differed by 0.3 to 0.5 eV (20 to 35% of r²SCAN's mean gap), two each way, so a search can miss a lower form. The two that fell were among the five traps beside F or Cl, so the level (+1/−1) may well be too high, there by 0.15 eV. In cells four times as large, relaxed again in r²SCAN at the lower cutoff and with no new search, 55 formation energies moved by 0.13 eV, and 39 levels by 0.12 (root mean squares; both about 9% of that gap). Those of charged added O, of two holes and of two trapped electrons moved by up to 0.5. At the same structures, 16 r²SCAN levels differed in VASP by 0.04 eV, and 47 formation energies by 0.08 (root mean squares; 3 and 6% of that gap). From each method's conduction edge, 27 two-electron levels of added O, and of N, F or Cl in an O's place, lay on average 0.60 eV higher in r²SCAN than in the RPA with G₀W₀'s edge, and 0.42 higher in HSE06 (20 and 14% of G₀W₀'s gap). DD-PBE0's and HISS's differed from the RPA's by 2 and 4% of it (root mean squares).", "lab_check": "No energy or level of this defect in an amorphous film was compared with a measurement, so those and their trends with composition are unchecked. In crystals, the enthalpies of making ZnF₂ and GaF₃ from their metals' oxides and F₂, with O₂ given off, were compared with measured ones, at 298 K and with r²SCAN's harmonic modes. HSE06's were 2.5% off (0.05 eV for each F; a root mean square), within our bar of 0.2 eV, r²SCAN's and DD-PBE0's 3%, and HISS's 6%. In crystalline In₂O₃ and ZnO, r²SCAN's search found no form that traps further electrons. That agrees with measured films of In₂O₃ and (Mg,Zn)O, in which F is a shallow donor, though most of their F gives no carrier. HSE06's gap of amorphous InGaZnO₄ is 21% under measured ones, and DD-PBE0's and HISS's are 8 to 9% over.", "cell": {"atoms": "In48 Ga12 Zn12 O102", "side_Å": 13.17, "film's_density_g/cm³": 6.37}, "site": "cell 6, site 86 (In3Zn), an O that was chosen at random, apart from its cell's others", "that_O_in_the_perfect_film": {"its_metals_(and_how_many_O_each_has)": "Zn at 2.02 Å (4 O), In at 2.16 Å (5 O), In at 2.16 Å (6 O), In at 2.39 Å (7 O)", "Bader_charge_e": -1.29, "electron's_potential_energy_over_the_mean_at_O_eV": 0.19, "atoms_within_3.5_Å_of_it_xyz": "O 0.00 0.00 0.00; Zn -0.58 -1.87 -0.49; In 0.20 1.49 1.55; In -0.55 1.41 -1.54; In 2.14 -0.57 -0.90; O 0.80 -1.86 -2.01; O 2.76 0.42 0.83; O 1.56 1.22 -2.15; O 0.38 2.95 -0.01; O 1.09 0.21 2.95; O -2.47 -1.07 1.65; O -2.71 1.28 -1.07; O -1.01 0.15 -3.10; Ga 2.31 -0.96 2.15; O -2.49 -1.87 -1.17; O 2.37 -2.21 0.74; O -1.87 2.19 1.93"}, "cell's_gap_eV": {"r²SCAN": 1.11, "HSE06": 2.15, "DD-PBE0": 2.91, "HISS": 3.1, "HSE06, relaxed": 2.23}, "calculated_static_permittivity_in_the_correction": 14.0, "charges": [{"charge": "+1", "starting_structures": "25", "it_is": "a fluoride ion", "its_anions": [{"atom": "F", "its_metals_(and_how_many_O_each_has)": "In at 2.26 Å (4 O), In at 2.26 Å (5 O), Zn at 2.32 Å (3 O)", "Bader_charge_e": -0.8}], "from_the_chosen_site_Å": 0.15, "film's_change": {"furthest_move": "Zn by 0.34 Å"}, "atoms_within_3.5_Å_xyz": "F 0.00 0.00 0.00; In 0.31 1.62 1.54; In -0.44 1.47 -1.66; Zn -0.46 -2.13 -0.79; In 2.39 -0.63 -1.02; O 0.95 -1.85 -2.07; O 0.45 2.91 -0.11; O 1.65 1.16 -2.15; O 2.84 0.42 0.71; O -2.34 -1.06 1.57; O -2.54 1.29 -1.10; O 1.19 0.27 2.83; O -0.89 0.08 -3.09; O -2.35 -1.91 -1.26; Ga 2.40 -0.95 2.06; O 2.48 -2.21 0.64; O -1.75 2.21 1.87; In -3.14 0.88 0.99", "its_own_atoms'_wavenumbers_cm⁻¹": [281, 263, 186], "formation_energy_eV": {"r²SCAN": -1.48, "HSE06": -1.34, "DD-PBE0": -1.01, "HISS": -1.02, "HSE06, relaxed": -1.27}, "of_which_the_images'_correction_in_r²SCAN_eV": 0.11, "to_add_for_a_free_energy_eV": {"against": "1 bar of F₂ and 0.2 bar of O₂", "100 °C": -0.07, "250 °C": -0.1, "400 °C": -0.13}}, {"charge": "−1", "starting_structures": "41, of which 29 shared their charge with a band, or had no bond to hold it", "it_is": "a fluoride ion, with two electrons trapped near it", "its_anions": [{"atom": "F", "its_metals_(and_how_many_O_each_has)": "Zn at 2.25 Å (3 O), In at 2.31 Å (4 O), In at 2.34 Å (4 O), In at 2.55 Å (6 O)", "Bader_charge_e": -0.81}], "trapped_electrons": {"of_the_highest_filled_level": "In with 4 O has 15% (and gains 0.47 e), In with 4 O has 15% (and gains 0.55 e)", "closest_of_those_metals": "In–In at 2.86 Å, against 3.19 in the perfect film"}, "from_the_chosen_site_Å": 0.12, "film's_change": {"furthest_move": "O by 1.89 Å", "move_over_0.5_Å": "3 O and 1 In", "bonds_broken": "5 In–O", "bonds_made": "2 In–O and 1 Ga–O"}, "atoms_within_3.5_Å_xyz": "F 0.00 0.00 0.00; Zn -0.45 -2.08 -0.75; In 0.18 1.71 1.54; In -0.68 1.40 -1.75; In 2.27 -0.52 -1.03; O 0.81 -1.66 -2.19; O 2.79 0.46 0.73; O 1.48 1.22 -2.21; O 0.29 2.93 -0.13; O 1.08 0.36 2.83; O -2.56 1.56 -0.73; O -2.42 -0.97 1.65; Ga 2.27 -0.89 2.05; O -2.32 -1.84 -1.19; O 2.35 -2.13 0.60", "its_own_atoms'_wavenumbers_cm⁻¹": [249, 235, 196], "trapped_electrons'_Kohn–Sham_level_from_the_conduction_edge_eV": {"r²SCAN": 0.12, "HSE06": -0.29, "DD-PBE0": -0.95, "HISS": -0.66, "HSE06, relaxed": -0.58}, "formation_energy_eV": {"r²SCAN": 0.59, "HSE06": 0.31, "DD-PBE0": 0.0, "HISS": -0.03, "HSE06, relaxed": 0.27}, "of_which_the_images'_correction_in_r²SCAN_eV": 0.06, "to_add_for_a_free_energy_eV": {"against": "1 bar of F₂ and 0.2 bar of O₂", "100 °C": -0.08}}], "between_the_charges'_forms_in_r²SCAN_Å": {"+1 and −1": 0.1}, "levels_from_the_conduction_edge_eV": {"(+1/−1)": {"r²SCAN": 1.04, "HSE06": 0.82, "DD-PBE0": 0.5, "HISS": 0.49, "HSE06, relaxed": 0.77}}, "stablest_of_these_charges_at_the_conduction_edge,_before_any_hop": {"r²SCAN": "+1", "HSE06": "+1", "DD-PBE0": "+1", "HISS": "+1", "HSE06, relaxed": "+1"}, "those_methods_agree_on_it": true, "formation_energy_of_this_site's_bare_vacancy,_before_any_settling_elsewhere,_by_charge_eV": {"+2": {"r²SCAN": 3.01, "HSE06": 2.98, "DD-PBE0": 3.66, "HISS": 3.95, "HSE06, relaxed": 3.15}, "0": {"r²SCAN": 3.7, "HSE06": 3.48, "DD-PBE0": 3.51, "HISS": 3.91, "HSE06, relaxed": 3.49}}, "energy_of_filling_it_from_½F₂,_with_electrons_at_the_conduction_edge_eV": {"from charge 0 to +1": {"r²SCAN": -5.19, "HSE06": -4.82, "DD-PBE0": -4.52, "HISS": -4.93, "HSE06, relaxed": -4.76}, "from charge +2 to +1": {"r²SCAN": -4.5, "HSE06": -4.32, "DD-PBE0": -4.67, "HISS": -4.97, "HSE06, relaxed": -4.42}}, "if_it_parts_into_that_vacancy_and_a_distant_ion": {"added_ions_compared_in_this_cell": 2, "formation_energy_of_the_lowest_at_−1_eV": {"r²SCAN": -3.23, "HSE06": -3.14, "DD-PBE0": -3.49, "HISS": -3.81, "HSE06, relaxed": -3.18}, "its_sum_with_the_neutral_vacancy's_eV": {"r²SCAN": 0.47, "HSE06": 0.34, "DD-PBE0": 0.02, "HISS": 0.1, "HSE06, relaxed": 0.31}, "that_sum_over_the_searched_form_at_−1_eV": {"r²SCAN": -0.12, "HSE06": 0.03, "DD-PBE0": 0.02, "HISS": 0.13, "HSE06, relaxed": 0.04}, "level_(+1/−1)_with_that_sum,_from_the_conduction_edge_eV": {"r²SCAN": 0.98, "HSE06": 0.84, "DD-PBE0": 0.52, "HISS": 0.56, "HSE06, relaxed": 0.79}}, "notes": ["At charge −1, in r²SCAN and HSE06, the highest filled level lies over the conduction edge or within 0.3 eV of it, so in a larger cell the band may take its electrons.", "In r²SCAN, HSE06, DD-PBE0, HISS and relaxed HSE06 it's a shallow donor here, unless the ion can leave its site behind, and this form at −1 is at most metastable."], "note_on_the_runs": "A run of rough relaxations has up to four, with the time of all and the steps of the longest.", "run_times": ["rough r²SCAN relaxations of a search, in our DFT code, 28 runs (174 atoms): 67 to 4,568 s each on 4 vCPUs (AMD EPYC, Intel Xeon).", "relaxations with a learned potential, and not DFT (174 atoms): 4 s on one shared H100.", "r²SCAN relaxation and single point, in our DFT code, 4 runs (174 atoms): 175 to 854 s each on 8 vCPUs (AMD EPYC, Intel Xeon).", "single points in HSE06, DD-PBE0, HISS, with the search for lower states, in our DFT code, 2 runs (174 atoms): 45 to 52 s each on one H100.", "HSE06 relaxation and single point, in our DFT code, 2 runs (174 atoms): 28 to 33 s each on one H100.", "r²SCAN force constants by finite differences, in our DFT code, 3 runs (174 atoms): 202 to 218 s each on 8 vCPUs (AMD EPYC).", "the molecule F₂ in each method, with its modes, in our DFT code (2 atoms): 210 s on 8 vCPUs (Intel Xeon).", "the molecule O₂ in each method, in our DFT code (2 atoms): 58 s on one H200.", "rough r²SCAN relaxations of a search, in our DFT code (174 atoms): 61 s on 8 vCPUs (AMD EPYC).", "single points in HSE06, DD-PBE0, HISS, with the search for lower states, in our DFT code (174 atoms): 40 s on one H200.", "HSE06 relaxation and single point, in our DFT code (174 atoms): 30 s on one H200.", "single points in r²SCAN, HSE06, DD-PBE0, HISS, with the search for lower states, in our DFT code (174 atoms): 136 s on one H200.", "single points in HSE06, with the search for lower states, in our DFT code (174 atoms): 39 s on one H200."]}